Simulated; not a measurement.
{"formula": "Pt2NiGa", "space_group": "P4/mmm", "property": "magnetic ground state among collinear orders", "method": {"name": "r²SCAN", "program": "dft", "known_error": "On metals of V to Ni other than oxides and halides in our tests, it told rightly whether a magnet has a net moment or is an antiferromagnet in 82 of 96, made strong magnets' net moments 14% too large on average, and gave moments to 13 of 22 that have no magnetic order. Its competing phases and elements may have used any of our builds. Put on one zero, their energies agreed within 0.13 meV per atom in nine of ten, but about one magnetic run in fifty ended in another state."}, "notes": ["The moments are spins alone, and a site's is that within a sphere whose radius is about 0.4 of its atom's shortest bond.", "The values with spin–orbit coupling rest on a further run, with no atom moved and the spins started along c. All the others leave it out.", "Moments that are too large can reverse the polarisation's sign, as they do in iron.", "In our tests r²SCAN made most magnetic metals' net moments too large, a few by over half. A weak moment can be several times too large, and even a large one may not be real."], "caution": "Some of these results are doubtful; see the notes after them.", "values": {"magnetic_order": "ferromagnetic", "kind_of_order_is_decided_in_this_method": true, "net_moment_μB_per_formula_unit": 0.89, "magnetisation_T": 0.19, "site_moments_μB": {"Pt": 0.14, "Ni": 0.72}, "spin_polarisation_at_fermi_level_percent": -52, "with_spin_orbit": {"sizes_of_spin_moments_μB": {"Ni": 0.68}, "net_spin_moment_μB_per_formula_unit": 0.84}, "without_it_on_the_same_k_points": {"sizes_of_spin_moments_μB": {"Ni": 0.72}, "net_spin_moment_μB_per_formula_unit": 0.88}, "list_of_orders": [{"order": "parallel spins", "energy_meV_per_magnetic_atom": 0}, {"order": "spins opposed in half of the Ni–Ni pairs at 3.62 Å and none at 3.90 Å", "energy_meV_per_magnetic_atom": 7.9}, {"order": "spins opposed in all of the Ni–Ni pairs at 3.62 Å and none at 3.90 Å", "energy_meV_per_magnetic_atom": 32}, {"order": "spins opposed in all of the Ni–Ni pairs at 3.62 Å and all at 3.90 Å", "energy_meV_per_magnetic_atom": 53}]}, "structure": {"cell": {"a": 3.897, "c": 3.622}, "sites": [["Pt", "2e", 0, 0.5, 0.5], ["Ni", "1a", 0, 0, 0], ["Ga", "1c", 0.5, 0.5, 0]], "relaxed_in": "r²SCAN", "starting_structure": "a calculated one from the Open Quantum Materials Database"}, "ground_state": {"method": "r²SCAN", "program": "dft", "energy_above_hull_meV_per_atom": 0}, "notes_on_the_results": {"notes": ["By their coarse meshes of k-points, the list's energies can be several meV off.", "The polarisation is averaged over about 0.1 eV, and is negative since it favours the minority spin.", "This is the lowest state found from eight collinear starts. The list's distances and energies, per Ni, are from rougher runs with fewer k-points, on the structure relaxed from parallel spins. With the full k-points, and relaxed only where that promised a gain, the best other state lies 10.2 meV per Ni higher. The best other state turns over less often than the simplest orders do, as with two layers up and two down, or unevenly, as with one spin in four. Against parallel spins, the lowest of the simplest lies at +36 meV per Ni with the full k-points. The list leaves out further states, from +55 up."]}}